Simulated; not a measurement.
{"formula": "C13H17Cl2N5O2Pt", "space_group": "P-1", "property": "relaxed structure and formation energy", "method": {"name": "r²SCAN+rVV10", "program": "dft", "known_error": "On molecular and organic crystals with hydrogen in our tests, none with a Hubbard U, it put 14 formation energies 0.1 eV per atom below their measured enthalpies, and made volumes 5% too small, on average. Its competing phases and elements may have used any of our builds. Put on one zero, their energies agreed within 0.13 meV per atom in nine of ten, but about one magnetic run in fifty ended in another state."}, "notes": ["The values with spin–orbit coupling rest on a further run, with no atom moved. All the others leave it out.", "The hull is built from a list of measured and predicted phases of these elements, in the same method. Most of those were relaxed by a learned potential and then loosely by DFT, which in a few left the potential's cell as it was.", "In our tests the cohesive energies of 22 transition metals missed by 0.4 eV per atom on average, and a compound carries its elements' errors in proportion.", "The formation energy leaves out zero-point energy, which matters with so much hydrogen, and in our tests those of compounds rich in N–H bonds lay 0.06 to 0.19 eV per atom below their measured enthalpies.", "The cohesive energy is relative to free atoms, and not to free molecules.", "An organic compound can lie far above the hull and still keep, since its bonds change only over high barriers.", "The groups are judged by their atoms' distances, and leave out bonds to metals.", "A label such as C1 counts that element's sites, in the structure's order.", "The formation energy is relative to fcc Pt, graphite, O₂ molecules, N₂ molecules, H₂ molecules and Cl₂ molecules.", "Our list of phases has no other structure of this formula, so none was compared.", "With spin–orbit coupling a gap in r²SCAN+rVV10 is usually too narrow, so it needn't be nearer the real one than the gap without."], "caution": "Some of these results are doubtful; see the notes after them.", "values": {"formation_energy_eV_per_atom": -0.204, "energy_above_hull_meV_per_atom": 245, "cohesive_energy_eV_per_atom": 4.66, "band_gap_eV": 1.7, "gap_is_direct": true, "least_direct_gap_eV": 1.7, "density_g_per_cm3": 2.19, "volume_Å3_per_atom": 10.28, "magnetic_order": "none", "formation_energy_with_spin_orbit_eV_per_atom": -0.203, "band_gap_with_spin_orbit_eV": 1.55, "least_direct_gap_with_spin_orbit_eV": 1.55, "covalent_groups_of_non_metals_per_formula_unit": {"CH4O": 2, "C11H9N5": 1}, "dimensions_of_bonding": 0, "is_polar": false, "nearest_neighbours_Å": {"O–H": 0.99, "N–H": 1.05, "C–H": 1.08, "N–N": 1.33, "C–N": 1.35, "Pt–N": 1.96, "H–Cl": 2.05, "Pt–Cl": 2.3}, "neighbours": {"Pt": "3 N (1 at 1.96 and 2 at 1.99 Å) and 1 Cl at 2.30 Å [PtN₃Cl square, angles 80 to 101°]", "C1 and C3": "3 H at 1.09 to 1.10 Å and 1 O at 1.43 Å", "C2 and C7": "1 H at 1.08 Å, 1 N at 1.35 Å and 1 C at 1.38 Å (N–C–C 108°)", "C4, C8, C11, C12 and C13": "1 H at 1.08 Å and 2 C at 1.38 to 1.40 Å (C–C–C 105 to 121°)", "C5, C6, C9 and C10": "1 N at 1.35 to 1.36 Å and 2 C at 1.39 to 1.45 Å", "O1 and O2": "1 H at 0.99 Å and 1 C at 1.43 Å", "N1 and N3": "1 H at 1.05 Å, 1 N at 1.33 Å and 1 C at 1.35 Å (N–N–C 110°)", "N2 and N4": "1 N at 1.33 Å, 1 C at 1.36 Å (N–N–C 107 to 108°) and 1 Pt at 1.99 Å", "N5": "2 C at 1.35 Å (123° apart) and 1 Pt at 1.96 Å", "H1, H2, H3, H4, H6, H7, H9, H12, H13, H14, H15, H16 and H17": "1 C at 1.08 to 1.10 Å", "H5 and H11": "1 N at 1.05 Å, facing 1 O at 1.66 to 1.67 Å (N–H···O 159 to 163°)", "H8 and H10": "1 O at 0.99 Å, facing 1 Cl at 2.05 to 2.06 Å (O–H···Cl 168 to 172°)", "Cl1": "1 Pt at 2.30 Å", "Cl2": "2 H at 2.05 and 2.06 Å (102° apart)"}, "shortest_distances_of_other_pairs_Å": {"Pt–Pt": 3.28}, "lowest_mixture_of_other_formulas": [{"formula": "C", "share_of_atoms": 0.302}, {"formula": "NH4Cl", "space_group": "P-43m", "share_of_atoms": 0.24, "formation_energy_eV_per_atom": -0.706, "structure_is_from": "the Materials Project"}, {"formula": "NH4CH2O2N", "space_group": "Ibam", "share_of_atoms": 0.22, "formation_energy_eV_per_atom": -0.731, "structure_is_from": "the Materials Project"}, {"formula": "Pt(NH3)4Cl2·4NH3", "space_group": "P2_1/c", "share_of_atoms": 0.175, "formation_energy_eV_per_atom": -0.471, "structure_is_from": "the Materials Project"}, {"formula": "(NH4)2CO3·H2O", "space_group": "Pnma", "share_of_atoms": 0.043, "formation_energy_eV_per_atom": -0.855, "structure_is_from": "OQMD"}, {"formula": "Pt", "share_of_atoms": 0.02}], "energy_above_that_mixture_meV_per_atom": 245}, "measured": ["Measured at 301 K: a = 6.848 Å, b = 11.736 Å, c = 12.384 Å, α = 65.95°, β = 79.94° and γ = 76.84° (Che et al., Chemical Science, 2011; COD 1515423). The relaxed volume is 6.7% smaller. In the measured cell, the relaxed fractional coordinates put the farthest atom 0.40 Å from its measured place.", "Measured: volume 11.02 Å³/atom (301 K, diffraction)."], "structure": {"cell": {"a": 6.61, "b": 11.542, "c": 12.196, "alpha": 66.63, "beta": 78.86, "gamma": 75.46}, "sites": [["Pt", "2i", 0.2452, 0.0113, 0.0128], ["C", "2i", -0.0083, 0.2403, 0.3026], ["C", "2i", 0.1919, 0.4105, 0.8915], ["C", "2i", 0.1943, 0.6489, 0.4426], ["C", "2i", 0.2244, 0.3875, 0.786], ["C", "2i", 0.2423, 0.2546, 0.8225], ["C", "2i", 0.2812, 0.1641, 0.7622], ["C", "2i", 0.3147, 0.6285, 0.0496], ["C", "2i", 0.3113, 0.188, 0.6401], ["C", "2i", 0.326, 0.8206, 0.9097], ["C", "2i", 0.3316, 0.9399, 0.8073], ["C", "2i", 0.3457, 0.6914, 0.9263], ["C", "2i", 0.3553, 0.0839, 0.6032], ["C", "2i", 0.3678, 0.9585, 0.6861], ["O", "2i", 0.1324, 0.3045, 0.2054], ["O", "2i", 0.1653, 0.6287, 0.3391], ["N", "2i", 0.1912, 0.2975, 0.9845], ["N", "2i", 0.2207, 0.2019, 0.9445], ["N", "2i", 0.2793, 0.7161, 0.1017], ["N", "2i", 0.2858, 0.8327, 0.0184], ["N", "2i", 0.2907, 0.042, 0.8409], ["H", "2i", 0.0528, 0.8313, 0.7204], ["H", "2i", 0.0698, 0.1908, 0.3848], ["H", "2i", 0.0794, 0.6092, 0.5179], ["H", "2i", 0.149, 0.692, 0.6817], ["H", "2i", 0.1743, 0.2824, 0.076], ["H", "2i", 0.1662, 0.4993, 0.9065], ["H", "2i", 0.17, 0.7522, 0.4202], ["H", "2i", 0.2296, 0.3293, 0.2404], ["H", "2i", 0.235, 0.4572, 0.6958], ["H", "2i", 0.2306, 0.5391, 0.3482], ["H", "2i", 0.2438, 0.7005, 0.1935], ["H", "2i", 0.3026, 0.2849, 0.5744], ["H", "2i", 0.3163, 0.5287, 0.1053], ["H", "2i", 0.3534, 0.6053, 0.469], ["H", "2i", 0.3816, 0.6514, 0.8568], ["H", "2i", 0.3794, 0.1028, 0.5078], ["H", "2i", 0.4035, 0.8758, 0.6594], ["Cl", "2i", 0.1902, 0.9713, 0.2156], ["Cl", "2i", 0.4069, 0.3692, 0.3368]], "relaxed_in": "r²SCAN+rVV10", "before_relaxation": {"source": "a measured one from the Crystallography Open Database", "space_group": "P-1", "cell": {"a": 6.848, "b": 11.736, "c": 12.384, "alpha": 65.95, "beta": 79.94, "gamma": 76.84}, "sites": [["Pt", "2i", 0.2417, 0.0099, 0.0161], ["C", "2i", 0, 0.2296, 0.3111], ["C", "2i", 0.1858, 0.4036, 0.8975], ["C", "2i", 0.2073, 0.636, 0.4377], ["C", "2i", 0.2242, 0.3826, 0.7955], ["C", "2i", 0.2436, 0.2528, 0.8291], ["C", "2i", 0.288, 0.1648, 0.768], ["C", "2i", 0.3204, 0.6342, 0.0495], ["C", "2i", 0.325, 0.1897, 0.6484], ["C", "2i", 0.3261, 0.8247, 0.9137], ["C", "2i", 0.3341, 0.9455, 0.8111], ["C", "2i", 0.3498, 0.6981, 0.9297], ["C", "2i", 0.3683, 0.0899, 0.6113], ["C", "2i", 0.3742, 0.9656, 0.6928], ["O", "2i", 0.1294, 0.2991, 0.2083], ["O", "2i", 0.2178, 0.6155, 0.3379], ["N", "2i", 0.182, 0.2913, 0.9895], ["N", "2i", 0.2176, 0.1988, 0.9488], ["N", "2i", 0.2811, 0.717, 0.1029], ["N", "2i", 0.2852, 0.835, 0.02], ["N", "2i", 0.2935, 0.0441, 0.8457], ["H", "2i", 0.0414, 0.8349, 0.7042], ["H", "2i", 0.0736, 0.191, 0.3802], ["H", "2i", 0.1047, 0.5949, 0.4939], ["H", "2i", 0.1166, 0.7128, 0.6756], ["H", "2i", 0.16, 0.281, 0.0632], ["H", "2i", 0.1656, 0.4821, 0.9032], ["H", "2i", 0.175, 0.7255, 0.4198], ["H", "2i", 0.2191, 0.317, 0.2314], ["H", "2i", 0.2352, 0.443, 0.7185], ["H", "2i", 0.2442, 0.5391, 0.3532], ["H", "2i", 0.257, 0.698, 0.1782], ["H", "2i", 0.321, 0.2726, 0.5934], ["H", "2i", 0.3266, 0.547, 0.088], ["H", "2i", 0.3348, 0.6025, 0.4708], ["H", "2i", 0.3793, 0.6644, 0.8713], ["H", "2i", 0.3939, 0.1059, 0.5306], ["H", "2i", 0.4045, 0.8982, 0.6679], ["Cl", "2i", 0.1814, 0.9675, 0.2154], ["Cl", "2i", 0.4207, 0.3593, 0.3332]]}}, "notes_on_the_results": {"notes": ["DFT reaches this structure both by itself and after a learned potential has taken the relaxation's first steps. No distortion of lower symmetry was looked for, except any that an order of spins or orbitals brings, so the crystal may be unstable against one.", "Its volume ends 7% smaller than in the measured structure from which it began. The calculation leaves out thermal and zero-point expansion.", "The strongest bonds, judged by their lengths, form separate PtC₁₁N₅H₉Cl and CH₄O groups and single Cl atoms, and the shortest contact between those is O–H at 1.66 Å. Between atoms other than H it is O–N at 2.68 Å.", "No moments survive from a start with parallel spins.", "The band gap is direct, at the zone-boundary point k = (0, 0, 0.5). Here k is in the reciprocal axes of the conventional cell.", "Its band edges weren't searched for again with spin–orbit coupling, so its gap with that may be too wide.", "In our tests on crystals of molecules, so narrow a gap in r²SCAN+rVV10 was typically 25 to 40% narrower than HSE06's."]}, "run_times": {"relaxation_and_ground_state": ["The learned potential PET-MAD, first guess at the structure, which DFT may not use (80 atoms): 55 s on 4 vCPUs (AMD EPYC).", "r²SCAN+rVV10 single point, 3 runs (80 atoms, 12 k-points): from 10 s to 29 s (both of those: spin-polarised) on 16 vCPUs, summing to 51 s.", "r²SCAN+rVV10 relaxation, 4 runs (80 atoms): from 28 s (12 k-points, 6 steps) to 42 s (12 k-points, 15 steps) on 16 vCPUs (Intel Xeon), summing to 2.2 min.", "r²SCAN+rVV10 single point with band energies, 2 runs (80 atoms, 12 k-points): 12 s (bands at 16 k-points) and 36 s (bands at 64 k-points) on 16 vCPUs.", "r²SCAN+rVV10+SOC single point with band energies (80 atoms, 12 k-points, bands at 8 k-points): 41 s on 16 vCPUs (Intel Xeon).", "Together these used 77 vCPU-minutes."]}}